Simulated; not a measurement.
{"formula": "CoMnPtO6", "space_group": "P-31c", "property": "plasma frequency and Fermi velocity", "method": {"name": "r²SCAN+U (U = 2.3 eV on Co and 1.7 eV on Mn)", "program": "The DFT code and BoltzTraP2 26.3.1", "known_error": "In our tests on 28 metals, its plasma frequencies missed the measured ones by 13% in the median and were mostly too high, most of all in the magnets Fe and FeSn, at 1.7 and 2.6 times the measured."}, "notes": ["BoltzTraP2 interpolated the bands from 1102 irreducible k-points. The sums over the Fermi surface are at 300 K, without spin–orbit coupling. The plasma frequency is Drude's, unscreened. All electrons are taken to have one mean free path λ, which isn't calculated. Correlations that make electrons heavier are left out.", "These figures depend on the U, and this method can leave a real Mott insulator metallic.", "These are the figures of the magnetic order that is given, and can change much with that order.", "The remaining notes are on the crystal's structure and ground state.", "r²SCAN+U can choose the wrong magnetic order, or give one to a crystal that really has none."], "caution": "The crystal's structure or ground state is in some doubt; see the notes after the results.", "values": {"plasma_frequency_eV": 1.33, "rms_fermi_velocity_1e5_m_per_s": 1.31, "resistivity_times_mean_free_path_1e-16_ohm_m2": 39.7, "lowest_plasma_frequency_eV": 1.08, "highest_plasma_frequency_eV": 1.72, "resistivity_times_mean_free_path_along_best_axis_1e-16_ohm_m2": 25.0, "resistivity_times_mean_free_path_along_worst_axis_1e-16_ohm_m2": 56.4, "spin_polarisation_of_current_percent": 100}, "structure": {"cell": {"a": 4.864, "c": 8.283}, "sites": [["Co", "2c", "1/3", "2/3", 0.25], ["Mn", "2b", 0, 0, 0], ["Pt", "2d", "2/3", "1/3", 0.25], ["O", "12i", 0.0131, 0.344, 0.123]], "relaxed_in": "r²SCAN+U (U = 2.3 eV on Co and 1.7 eV on Mn)", "starting_structure": "a calculated one from the Alexandria database"}, "ground_state": {"method": "r²SCAN+U", "program": "dft", "energy_above_hull_meV_per_atom": 134, "magnetic_order": "ferromagnetic"}, "notes_on_the_results": {"notes": ["The plasma frequency is 1.08 eV in the ab plane and 1.72 along c, with a root mean square of 1.33.", "The resistivity times λ is 56.4 × 10⁻¹⁶ Ω m² in the ab plane and 25.0 along c, with a harmonic mean of 39.7.", "The mean plasma frequency is 1.33 eV for the majority spin and 0.02 eV for the minority spin, which add in squares. In these sums the two spins have 0.37 and 0.00 states per eV and atom. With one relaxation time, the current's spin polarisation is 100%, in favour of the majority spin.", "The remaining notes are on the crystal's structure and ground state.", "The crystal comes out as a metal with its U, which suits insulators: a U favours moments, and an order of charges or orbitals that would open a gap can be missed."]}, "run_times": {"this_property": ["r²SCAN+U single point with band energies, 9 runs (18 atoms, 600 k-points, spin-polarised): from 20 s (bands at 72 k-points) to 95 s (bands at 390 k-points) on 16 vCPUs, summing to 6.4 min.", "BoltzTraP2, band interpolation and Boltzmann transport, 4 runs (18 atoms): from 5 s (10 bands, 72 irreducible k-points) to 11 s (11 bands, 1,102 irreducible k-points) on 4 vCPUs (Intel Xeon), summing to 26 s.", "Together these used 1.7 vCPU-hours."]}}